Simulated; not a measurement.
{"formula": "SrZnSbH", "space_group": "P4/nmm", "property": "electric field gradients and quadrupole couplings", "method": {"name": "r²SCAN", "program": "dft", "known_error": "In our tests on 74 crystals, 83 quadrupole couplings of various elements lay typically 10% from the measured ones, and within 25% four times in five, though small ones can be far off."}, "notes": ["The gradients are for atoms at rest. Vzz is the tensor's principal value of largest size. A coupling is the size of eQVzz/h, for the isotope's tabulated quadrupole moment Q (Stone, IAEA, INDC(NDS)-0833, 2021).", "Spin–orbit coupling is left out, which can move the gradients at and beside Sb. In our tests it moved some heavy elements' by next to nothing, and Bi's in Bi₂Se₃ by over half.", "Our tests had no ²H."], "caution": "Some of these results are doubtful; see the notes after them.", "values": {"sites": {"Sr": {"Vzz_1e21_V_per_m2": 3.38, "asymmetry": 0.0, "isotope": "87Sr", "quadrupole_coupling_size_MHz": 24.9, "highest_NQR_line_MHz": 4.15}, "Zn": {"Vzz_1e21_V_per_m2": -1.34, "asymmetry": 0.0, "isotope": "67Zn", "quadrupole_coupling_size_MHz": 3.95, "highest_NQR_line_MHz": 1.19}, "Sb": {"Vzz_1e21_V_per_m2": 0.97, "asymmetry": 0.0, "Vzz_axis": "along c", "isotope": "121Sb", "quadrupole_coupling_size_MHz": 12.7, "highest_NQR_line_MHz": 3.81}, "H": {"Vzz_1e21_V_per_m2": -0.08, "asymmetry": 0.0, "isotope": "2H", "quadrupole_coupling_size_MHz": 0.0052, "highest_NQR_line_MHz": 0.0039}}}, "structure": {"origin_choice": 2, "cell": {"a": 4.331, "c": 9.157}, "sites": [["Sr", "2c", 0.25, 0.25, 0.3615], ["Zn", "2a", 0.75, 0.25, 0], ["Sb", "2c", 0.25, 0.25, 0.8173], ["H", "2b", 0.75, 0.25, 0.5]], "relaxed_in": "r²SCAN", "starting_structure": "a calculated one, made by putting other elements into a structure from the Materials Project or the Crystallography Open Database and relaxing it with the learned potential PET-OMat"}, "ground_state": {"method": "r²SCAN", "program": "dft", "energy_above_hull_meV_per_atom": 94, "magnetic_order": "none"}, "notes_on_the_results": {"notes": ["By Löwdin's projections, Sb's p orbital along the axis of Vzz holds 1.45 electrons, and the two across it 1.44 each on average. These counts move charge from anions to cations, so they compare only between sites with like neighbours, and to about 0.03 electron. In our tests an imbalance of under 0.2 electron followed the gradient poorly.", "At Sr, Zn and H, a coarser mesh of k-points may change the gradient by up to a quarter, or by 0.04 × 10²¹ V/m² where it is small.", "The remaining notes are on the crystal's structure and ground state.", "The crystal lies 94 meV per atom above another structure of this formula, one from Alexandria in space group P3m1.", "The ground state's bands, in r²SCAN, touch or overlap only slightly, and that functional can close a real gap."]}, "run_times": {"this_property": ["r²SCAN single point with electric field gradients (8 atoms, 2,352 k-points): 13 s on 16 vCPUs (Intel Xeon).", "r²SCAN single point with electric field gradients (8 atoms, 1,152 k-points): 34 s on 4 vCPUs (Intel Xeon).", "r²SCAN single point (8 atoms, 512 k-points): 26 s on 4 vCPUs (Intel Xeon).", "Together these used 7.5 vCPU-minutes."]}}